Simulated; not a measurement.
{"formula": "Li8TcO6", "space_group": "R-3", "property": "Bader charges", "method": {"name": "r²SCAN, with Bader's analysis of the density", "program": "our DFT code", "known_error": "In our tests on over 100 crystals, our DFT code's and VASP's mean charges of an element differed by 0.01 e in the median, and by about 0.3 e at most, in perchlorates, where our DFT code's match a calculation with all the electrons."}, "notes": ["A Bader charge is not an oxidation state: in a salt it's usually smaller, and in an alloy it also counts how the atoms share the space.", "Our own script averages the atoms' charges, and gives any maximum of the density on a bond between two like atoms of a non-metal or metalloid to those atoms.", "The remaining notes are on the crystal's structure and ground state.", "r²SCAN can choose the wrong magnetic order, or give one to a crystal that really has none."], "caution": "The crystal's structure or ground state is in some doubt; see the notes after the results.", "values": {"mean_charges_e": {"Li": 0.88, "Tc": 2.0, "O": -1.5}, "mean_basin_volumes_Å3": {"Li": 2.8, "Tc": 10.8, "O": 15.4}}, "structure": {"cell": {"a": 5.38, "c": 15.055}, "sites": [["Li", "6c", 0, 0, 0.3417], ["Li", "18f", 0.0164, 0.3697, 0.881], ["Tc", "3a", 0, 0, 0], ["O", "18f", 0.0105, 0.3143, 0.0799]], "relaxed_in": "r²SCAN", "starting_structure": "a calculated one from the Open Quantum Materials Database"}, "ground_state": {"method": "r²SCAN", "program": "our DFT code", "energy_above_hull_meV_per_atom": 0, "magnetic_order": "antiferromagnetic"}, "notes_on_the_results": {"notes": ["The remaining notes are on the crystal's structure and ground state.", "Without a U, the gap in r²SCAN of a compound with moments on an open d shell can be several times too narrow."]}, "run_times": {"this_property": ["Our DFT code, r²SCAN single point with Bader charges (30 atoms, 200 k-points, spin-polarised): 82 s on 16 vCPUs (Intel Xeon)."]}}